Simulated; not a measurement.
{"formula": "Cu2HgSiS4", "space_group": "Pmn2_1", "property": "core-level shift in X-ray photoemission", "of": {"line": "Si 2p", "reference": "silicon, in space group 227"}, "method": {"name": "r²SCAN without spin–orbit coupling, with a core electron taken out of one atom in a supercell of 32 atoms, and the valence electrons relaxed (ΔSCF). Our own script subtracts the reference crystal's result", "program": "VASP 6.6.1, with our DFT code and pydefect 0.10.1 for a charged supercell's images", "known_error": "In our tests on 31 lines of mostly covalent crystals with a gap and no oxygen or halogen, it missed the measured shifts by 0.3 eV on average, usually too high, and by about 0.9 in diamond, AlN and ZnS, while in ionic oxides most shifts were about 1 eV too high."}, "notes": ["The hole leaves the supercell charged. The screening part includes a correction of +0.30 eV for its periodic images, with the electrons' permittivity of 7.6 to 8.5 that our DFT code gives in r²SCAN.", "Counted from the valence band's top, as the known error's measurements of such crystals are too, a shift tells as much of that top as of the atom's charge. Counted from the Fermi level, as most spectra are, the line would lie higher by up to that top's real distance from the conduction band. The top is r²SCAN's, whose error differs between kinds of state, so a small shift between two crystals with unlike tops may be the functional's.", "The reference is counted from its valence band's top, so the shift is higher than it would be from its Fermi level, by up to its gap. The reference's hole is corrected for its periodic images, and that is subtracted with it.", "A positive shift is a higher binding energy than the reference's. The initial-state part is from the level's depth in the ground state, and the screening part is positive where the hole is screened less well than in the reference. Satellites, vibrations and surfaces are left out.", "The level's depth is from the crystal's own cell, and the screening part from two runs of the supercell with the same settings, with the hole and without. There the hole's atom is a species of its own, and the others may have softer PAW files.", "The reference was calculated at its measured structure.", "The remaining notes are on the crystal's structure and ground state.", "r²SCAN puts Cu's and Ag's filled d levels too high, so such a compound's gap is typically 0.6 to 1.1 eV too narrow, and can close."], "structure": {"cell": {"a": 7.611, "b": 6.447, "c": 6.267}, "sites": [["Cu", "4b", 0.2489, 0.1734, 0], ["Hg", "2a", 0, 0.3479, 0.4949], ["Si", "2a", 0, 0.6812, 0.0056], ["S", "2a", 0, 0.3575, 0.0894], ["S", "2a", 0, 0.7117, 0.6648], ["S", "4b", 0.2228, 0.8407, 0.1362]], "relaxed_in": "r²SCAN", "starting_structure": "a calculated one from the Materials Project"}, "values": {"binding_energy_from_the_valence_band_top_eV": 101.01, "binding_energy_shift_eV": 2.22, "initial_state_part_eV": 1.92, "screening_part_eV": 0.3, "counted_from": "the valence band's top", "reference_counted_from": "the valence band's top"}, "ground_state": {"method": "r²SCAN", "program": "our DFT code", "energy_above_hull_meV_per_atom": 0, "magnetic_order": "none"}, "run_times": {"this_property": ["Our DFT code, r²SCAN DFPT permittivity and Born charges with their ground state (16 atoms, 120 k-points, 1,440-point k-mesh for the field's response in a reduced basis): 5.5 min on 16 vCPUs (AMD EPYC).", "Our DFT code, r²SCAN DFPT permittivity and Born charges with their ground state (2 atoms, 9×9×9 k-mesh, 10×10×10 k-mesh for the field's response in a reduced basis): 9 s on 4 vCPUs (Intel Xeon).", "pydefect, image-charge correction, 2 runs: 2 s each on 4 vCPUs.", "Its runs, timed or not, include those on its reference."]}}